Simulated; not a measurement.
{"formula": "EuCdSn", "space_group": "P6_3mc", "property": "relaxed structure and formation energy", "method": {"name": "r²SCAN", "program": "dft", "known_error": "On alloys and other crystals with few anions or none in our tests, it missed measured formation enthalpies by 0.05 eV per atom and volumes by 1.5% on average. Its competing phases and elements may have used one too. Put on one zero, their energies agreed within 0.13 meV per atom in nine of ten, but about one magnetic run in fifty ended in another state."}, "notes": ["A learned potential took the relaxation's first steps, and DFT finished it. No distortion of lower symmetry was looked for, except any that an order of spins or orbitals brings, so the crystal may be unstable against one.", "The hull is built from a list of measured and predicted phases of these elements, in the same method. Most of those were relaxed by a learned potential and then loosely by DFT, which in a few left the potential's cell as it was.", "The states at the Fermi level are averaged over about 0.1 eV.", "So a metal's formation energy can be about 0.1 eV too high for each Sn atom, as our fit to measured intermetallics also finds, with a wide scatter. That changes its energy above the hull only where elemental Sn is a competing phase.", "r²SCAN can choose the wrong magnetic order in a metal."], "values": {"formation_energy_eV_per_atom": -0.646, "energy_above_hull_meV_per_atom": 0, "cohesive_energy_eV_per_atom": 2.82, "band_gap_eV": 0.0, "states_at_fermi_level_per_eV_per_atom": 0.14, "unenhanced_sommerfeld_coefficient_mJ_per_K2_per_mol_of_atoms": 0.33, "density_g_per_cm3": 7.67, "volume_Å3_per_atom": 27.66, "magnetic_order": "ferromagnetic", "kind_of_order_is_decided_in_this_method": true, "net_moment_μB_per_formula_unit": 7.02, "formation_energy_with_spin_orbit_eV_per_atom": -0.649, "band_gap_with_spin_orbit_eV": 0.0, "states_at_fermi_level_with_spin_orbit_per_eV_per_atom": null, "dimensions_of_bonding": 3, "is_polar": true, "nearest_neighbours_Å": {"Cd–Sn": 2.93, "Eu–Cd": 3.26}, "neighbours": {"Eu": "6 Cd (3 at 3.26 and 3 at 3.69 Å), 6 Sn (3 at 3.30 and 3 at 3.64 Å) and 2 Eu at 3.93 Å", "Cd": "4 Sn (3 at 2.93 and 1 at 3.25 Å) and 6 Eu (3 at 3.26 and 3 at 3.69 Å)", "Sn": "4 Cd (3 at 2.93 and 1 at 3.25 Å) and 6 Eu (3 at 3.30 and 3 at 3.64 Å)"}, "lowest_mixture_of_other_formulas": [{"formula": "EuSn", "space_group": "Cmcm", "share_of_atoms": 0.515, "formation_energy_eV_per_atom": -0.806, "structure_is_from": "the Materials Project"}, {"formula": "EuCd11", "space_group": "Pm-3m", "share_of_atoms": 0.364, "formation_energy_eV_per_atom": -0.173, "structure_is_by_analogy": true}, {"formula": "Eu3Sn5", "space_group": "Cmcm", "share_of_atoms": 0.121, "formation_energy_eV_per_atom": -0.672, "structure_is_from": "the Materials Project"}], "energy_above_that_mixture_meV_per_atom": -87}, "structure": {"cell": {"a": 4.94, "c": 7.853}, "sites": [["Eu", "2a", 0, 0, 0], ["Cd", "2b", "1/3", "2/3", 0.2022], ["Sn", "2b", "1/3", "2/3", 0.7889]], "relaxed_in": "r²SCAN", "before_relaxation": {"source": "a calculated one from the Materials Project", "space_group": "P6_3mc", "cell": {"a": 4.992, "c": 7.856}, "sites": [["Eu", "2a", 0, 0, 0], ["Cd", "2b", "1/3", "2/3", 0.2037], ["Sn", "2b", "1/3", "2/3", 0.7896]]}}, "notes_on_the_results": {"notes": ["The values with spin–orbit coupling rest on a further run, with no atom moved and the spins started along c. All the others leave it out. The states vary steeply with energy near the Fermi level, so their average can be far from the density at that level itself.", "The formation energy is relative to distorted bcc Eu (antiferromagnetic in r²SCAN), hcp Cd and grey Sn.", "Another structure of this formula, one built by analogy with a form of EuZnSn, in space group Pnma, lies 17 meV per atom above the crystal.", "The relaxed crystal is itself among the listed phases, one from the Materials Project, and the Materials Project or the COD lists a sample in its space group.", "Its electrons could fill whole bands, but these overlap the next by at least 0.74 eV."]}, "run_times": {"relaxation_and_ground_state": ["r²SCAN single point, 7 runs (6 atoms, spin-polarised): from 12 s (75 k-points) to 43 s (800 k-points) on 4 vCPUs (AMD EPYC), summing to 2.9 min.", "r²SCAN single point, 6 runs (12 atoms, spin-polarised): from 11 s (192 k-points, light settings) to 40 s (400 k-points) on 16 vCPUs (AMD EPYC), summing to 2.3 min.", "r²SCAN relaxation (6 atoms, 320 k-points, spin-polarised, 5 steps): 10 s on 16 vCPUs (AMD EPYC).", "r²SCAN single point with band energies (6 atoms, 800 k-points, bands at 129 k-points, spin-polarised): 22 s on 16 vCPUs (AMD EPYC).", "r²SCAN single point with density of states (6 atoms, 144 k-points, 1,152-point k-mesh for the density of states, spin-polarised): 37 s on 4 vCPUs (AMD EPYC).", "r²SCAN+SOC single point with density of states (6 atoms, 144 k-points, 1,152-point k-mesh for the density of states): 87 s on 16 vCPUs (AMD EPYC).", "Together these used 82 vCPU-minutes."]}}